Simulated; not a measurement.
{"subject": "A step of wet etching: the Si–O bond of Si(OH)₃–OC(O)CH₃, attacked in water by OH⁻, with 3 further water molecules", "context": "The cluster is a free molecule that stands for one site of deposited SiO₂, with no lattice to hold it. The etchant is met in TMAH, KOH and ammonia baths. Clusters and etchants are crossed systematically, so this needn't be a workable etch, and one step's rate isn't a film's etch rate.", "cluster_smiles": "CC(=O)[O:2][Si:1](O)(O)O", "etchant_smiles": "[OH-:3]", "numbered_atoms": "1 is the centre, 2 leaves it, and 3 or an atom like it attacks. Protons on N, O, S and halogens are free to move, so the names are of the starting forms.", "total_charge": -1, "method": {"search": "A learned potential (OrbMol-v2), with a correction for the solvent that we fitted to DFT, searched at random for the complexes, intermediates and saddles, with protons passing directly or by way of the other molecules. It kept only paths on which the named etchant breaks the named bond, though a water may bind the centre too, and which leave the cluster's other bonds whole. So an attack by another of the molecules, on another bond or on a capping group may be faster. Most of that search ran on a quicker network that we taught to copy the potential, which then refined the lowest. All structures are closed shells, so no path by way of radicals, or of the solid's own electrons and holes, was searched.", "structures_and_vibrations": "B3LYP-D4 in PySCF, in a C-PCM continuum of water with SMD's radii (but at least 2 Å for metals), then converged the lowest candidates, followed each saddle downhill to both its ends by relaxations in short steps, and gave the vibrations, by differences of its forces. Its basis is def2-SVP on H to F, and def2-TZVP on heavier atoms without the main groups' f functions, with diffuse functions on N, chalcogens and halogens. Every structure, vibration and energy here is from DFT or beyond. ", "energies": "Final energies are single points by PySCF, in the def2-TZVPD basis with density fitting, in SMD's continuum of water at 25 °C, with SMD18's radii for Br and I and at least 2 Å for each metal. Elements past Kr have def2's scalar-relativistic core potentials, and there is no other relativity, no spin–orbit coupling and no counterpoise correction. The second continuum is C-PCM, with 1.2 times the van der Waals radii (1.32 Å for H, and at least 2.4 Å for metals) and no surface tensions. The values in a vacuum are on the same structures. There most ions with two or more negative charges don't bind their last electrons, which only the basis holds in. CCSD(T) is a composite estimate of its basis limit in a vacuum, with ωB97M-V's solvation energy added: Hartree–Fock in quadruple zeta, MP2's correlation extrapolated from triple and quadruple zeta (both by PySCF), and Psi4's DLPNO-CCSD(T) less its local MP2 in triple zeta, with its normal cut-offs, but for a tight one on pairs and looser ones on triples. The bases are jun-cc-pV(n+d)Z for H, B to F and Al to Cl, cc-pwCVnZ for the d block, and aug-cc-pwCVnZ less its highest diffuse shell for the heavier p block, with core potentials from Cu on. The d block's outer cores and the heavier p block's d shells are correlated, and other cores are frozen. On 14 small reactions of ours, the local approximation was 0.014 eV (0.6% of their mean size) from canonical CCSD(T) on average, and at most 0.04 eV (3%), and bound every complex a little too weakly.", "charges_and_bond_orders": "Charges, Wiberg's bond orders (both in intrinsic atomic orbitals) and frontier levels are ωB97M-V's in SMD. Atoms are numbered by their lines in that point's own structure, and angles are in degrees.", "free_energies": "A free energy adds to each method's energy the zero-point and thermal terms of a rigid rotor and harmonic oscillator, with Grimme's free-rotor entropy for soft modes, at 1 mol/L. Each state is the lowest arrangement that was found for it, with no symmetry number or entropy of conformers, so values are for one bond. Changes of conformer and of hydrogen bonds, the moves of protons away from an intermediate's centre or within the reactants' and products' complexes, and a metal's uptake of water are all taken to be fast.", "barriers_and_rates": "The barrier is the largest rise in free energy along the path, from the separate reactants, their complex, or any intermediate that is reached before that rise's top. B3LYP-D4, with estimated thermal terms, judges which minima off the path are so reached. But where such a minimum seemed deep enough to raise the barrier, and its way in lay within about 30 kJ/mol of that top, ωB97M-V at 25 °C settles it for all methods. Every method's barrier is along the path that is lowest by ωB97M-V, which needn't be its own lowest. Rates are Eyring's, with no tunnelling or recrossing. The continuum is that of pure water at 25 °C at every temperature, which is a rough stand-in for a hot or concentrated bath, and its own entropy is counted in the energy. Bringing molecules together costs a gas's entropy here, so a barrier from the separate reactants probably grows too fast with temperature, by roughly 15 kJ/mol in 100 K, and these rates give no reliable activation energy."}, "known_errors": "These calculations missed their check against measurements, in every method. On 31 measured rates of molecules in water, ωB97M-V's barriers are 13 kJ/mol (17%) off on average, which is over a hundredfold in rate. It orders 49 of 53 clearly different pairs of molecules' rates rightly, but its differences are about as far off as the measured ones are large. Against 19 etch rates of Si, Ge and their compounds, each taken as one site's barrier, it's 27 kJ/mol (30%) off, and orders only 16 of 21 clear pairs rightly, so it doesn't predict selectivities. Its 22 activation energies are 30 kJ/mol (51%) too low on average. No molecule tested an oxidation, fluoride's attack on Si, or any bond of Si or Ge but Si–O, and nothing tested HfO₂, ZrO₂, a low-k film or any III–V compound but AlN. For Si–O bonds, ωB97M-V's barriers are 13 kJ/mol (19%) too high on average for four methylsiloxanes with H₃O⁺ and OH⁻, but 30 (30%) too low against six etch rates of silica. Water's own path also runs in such a bath, so a barrier above water's doesn't mean that this etchant slows the step. In our own tests, three new searches in place of the one, with an earlier and less thorough way of following them up, moved 102 barriers by 4 kJ/mol (6%) on average, 13 of them by over 10, and by at most 26. Converging and vibrating the structures again in a triple-zeta basis on every atom moved 21 smaller cases' barriers by 1.2 kJ/mol (1.4%) on average, and by at most 4. The forces leave out the grid's response. Adding it, on a finer grid, moved 34 structures' free energies by 0.3 kJ/mol on average (0.4% of a typical barrier), and by at most 3.", "separate_reactants": {"about": "The zero of every level is the cluster alone at 1 mol/L, and the etchant together with its waters at 1 mol/L, each in the continuum.", "cluster": {"centre": "Si5", "centre's_charge": 1.97, "centre's_neighbours": [{"atoms": "Si5–O4", "group": "O(C), which leaves", "length_ang": 1.675, "bond_order": 0.62, "charge": -0.71, "hydrogen_bonds_accepted": 0}, {"atoms": "Si5–O6", "group": "OH", "length_ang": 1.623, "bond_order": 0.77, "charge": -0.91, "hydrogen_bonds_accepted": 0, "angle_from_the_leaving_atom": 105}, {"atoms": "Si5–O7", "group": "OH", "length_ang": 1.622, "bond_order": 0.77, "charge": -0.91, "hydrogen_bonds_accepted": 0, "angle_from_the_leaving_atom": 107}, {"atoms": "Si5–O8", "group": "OH", "length_ang": 1.627, "bond_order": 0.77, "charge": -0.91, "hydrogen_bonds_accepted": 0, "angle_from_the_leaving_atom": 111}], "highest_filled_eV": -10.875, "lowest_empty_eV": 0.649}, "etchant_with_its_waters": {"molecules": "OH⁻ + 3 H₂O", "highest_filled_eV": -9.85}}, "mechanism": "associative: the centre takes a new group, and the bond breaks afterwards", "lowest_path_found": [{"point": "the reactants' complex", "molecules": "SiC₂H₅O₅⁻ + 4 H₂O", "free_energy_at_25_C_kJ_per_mol": {"ωB97M-V": -21.0, "PBE0-D3(BJ)": -23.9, "r²SCAN-D4": -27.1, "LC-ωPBE-D3(BJ)": -15.0, "ωB97M-V in C-PCM": -27.2}, "energy_without_thermal_terms_by_ωB97M-V_kJ_per_mol": -101.3, "centre": "Si5", "centre's_charge": 1.87, "centre's_neighbours": [{"atoms": "Si5–O4", "group": "O(C), which leaves", "length_ang": 1.728, "bond_order": 0.54, "charge": -0.69, "hydrogen_bonds_accepted": 0}, {"atoms": "Si5–O6", "group": "OH", "length_ang": 1.642, "bond_order": 0.74, "charge": -0.94, "hydrogen_bonds_accepted": 0, "angle_from_the_leaving_atom": 107}, {"atoms": "Si5–O7", "group": "OH", "length_ang": 1.637, "bond_order": 0.75, "charge": -0.95, "hydrogen_bonds_accepted": 0, "angle_from_the_leaving_atom": 102}, {"atoms": "Si5–O8", "group": "O", "length_ang": 1.578, "bond_order": 0.99, "charge": -1.08, "hydrogen_bonds_accepted": 2, "angle_from_the_leaving_atom": 110}]}, {"point": "saddle 1", "what": "Between the two ends of its descents, Si5–O10 forms, H17 moves from O9 to O8 and H20 moves from O10 to O9.", "unstable_mode_per_cm": "164i", "that_mode_mostly_changes": ["Si5–O10", "O9–H20"], "free_energy_at_25_C_kJ_per_mol": {"ωB97M-V": 30.0, "PBE0-D3(BJ)": 30.8, "r²SCAN-D4": 22.6, "LC-ωPBE-D3(BJ)": 36.2, "ωB97M-V in C-PCM": 24.1}, "energy_without_thermal_terms_by_ωB97M-V_kJ_per_mol": -49.7, "centre": "Si5", "centre's_charge": 1.87, "centre's_neighbours": [{"atoms": "Si5–O4", "group": "O(C), which leaves", "length_ang": 1.757, "bond_order": 0.52, "charge": -0.68, "hydrogen_bonds_accepted": 0}, {"atoms": "Si5–O6", "group": "OH", "length_ang": 1.645, "bond_order": 0.75, "charge": -0.94, "hydrogen_bonds_accepted": 0, "angle_from_the_leaving_atom": 95}, {"atoms": "Si5–O7", "group": "OH", "length_ang": 1.66, "bond_order": 0.72, "charge": -0.92, "hydrogen_bonds_accepted": 0, "angle_from_the_leaving_atom": 90}, {"atoms": "Si5–O8", "group": "OH", "length_ang": 1.639, "bond_order": 0.77, "charge": -0.96, "hydrogen_bonds_accepted": 0, "angle_from_the_leaving_atom": 96}, {"atoms": "Si5–O10", "group": "OH₂", "length_ang": 2.152, "bond_order": 0.28, "charge": -0.78, "hydrogen_bonds_accepted": 0, "angle_from_the_leaving_atom": 174}], "other_changing_bonds": [{"atoms": "O9–H20", "length_ang": 1.441, "bond_order": 0.26}, {"atoms": "O10–H20", "length_ang": 1.06, "bond_order": 0.6}]}, {"point": "intermediate 1", "what": "an adduct", "molecules": "SiC₂H₇O₆⁻ + 3 H₂O", "free_energy_at_25_C_kJ_per_mol": {"ωB97M-V": -29.9, "PBE0-D3(BJ)": -27.2, "r²SCAN-D4": -31.0, "LC-ωPBE-D3(BJ)": -24.1, "ωB97M-V in C-PCM": -34.7}, "energy_without_thermal_terms_by_ωB97M-V_kJ_per_mol": -112.8, "centre": "Si5", "centre's_charge": 1.87, "centre's_neighbours": [{"atoms": "Si5–O4", "group": "O(C), which leaves", "length_ang": 1.964, "bond_order": 0.38, "charge": -0.65, "hydrogen_bonds_accepted": 0}, {"atoms": "Si5–O6", "group": "OH", "length_ang": 1.663, "bond_order": 0.71, "charge": -0.91, "hydrogen_bonds_accepted": 1, "angle_from_the_leaving_atom": 91}, {"atoms": "Si5–O7", "group": "OH", "length_ang": 1.681, "bond_order": 0.68, "charge": -0.89, "hydrogen_bonds_accepted": 1, "angle_from_the_leaving_atom": 84}, {"atoms": "Si5–O8", "group": "OH", "length_ang": 1.676, "bond_order": 0.7, "charge": -0.92, "hydrogen_bonds_accepted": 0, "angle_from_the_leaving_atom": 84}, {"atoms": "Si5–O10", "group": "OH", "length_ang": 1.732, "bond_order": 0.59, "charge": -0.91, "hydrogen_bonds_accepted": 1, "angle_from_the_leaving_atom": 177}]}, {"point": "saddle 2", "what": "Between the two ends of its descents, Si5–O4 breaks.", "unstable_mode_per_cm": "127i", "that_mode_mostly_changes": ["O4–Si5"], "free_energy_at_25_C_kJ_per_mol": {"ωB97M-V": -25.0, "PBE0-D3(BJ)": -22.2, "r²SCAN-D4": -26.1, "LC-ωPBE-D3(BJ)": -18.0, "ωB97M-V in C-PCM": -29.1}, "energy_without_thermal_terms_by_ωB97M-V_kJ_per_mol": -108.4, "centre": "Si5", "centre's_charge": 1.88, "centre's_neighbours": [{"atoms": "Si5–O4", "group": "O(C), which leaves", "length_ang": 2.206, "bond_order": 0.26, "charge": -0.67, "hydrogen_bonds_accepted": 0}, {"atoms": "Si5–O6", "group": "OH", "length_ang": 1.646, "bond_order": 0.74, "charge": -0.91, "hydrogen_bonds_accepted": 1, "angle_from_the_leaving_atom": 87}, {"atoms": "Si5–O7", "group": "OH", "length_ang": 1.666, "bond_order": 0.69, "charge": -0.89, "hydrogen_bonds_accepted": 1, "angle_from_the_leaving_atom": 80}, {"atoms": "Si5–O8", "group": "OH", "length_ang": 1.663, "bond_order": 0.72, "charge": -0.92, "hydrogen_bonds_accepted": 0, "angle_from_the_leaving_atom": 80}, {"atoms": "Si5–O10", "group": "OH", "length_ang": 1.701, "bond_order": 0.63, "charge": -0.9, "hydrogen_bonds_accepted": 1, "angle_from_the_leaving_atom": 177}], "other_imaginary_modes_counted_as_real_per_cm": ["29i"]}, {"point": "the products' complex", "molecules": "SiH₄O₄ + C₂H₃O₂⁻ + 3 H₂O", "free_energy_at_25_C_kJ_per_mol": {"ωB97M-V": -67.3, "PBE0-D3(BJ)": -72.9, "r²SCAN-D4": -74.7, "LC-ωPBE-D3(BJ)": -63.1, "ωB97M-V in C-PCM": -73.4}, "energy_without_thermal_terms_by_ωB97M-V_kJ_per_mol": -145.0, "centre": "Si5", "centre's_charge": 1.93, "centre's_neighbours": [{"atoms": "Si5–O4", "group": "O(C), which leaves", "length_ang": 3.681, "bond_order": 0, "charge": -0.68, "hydrogen_bonds_accepted": 1}, {"atoms": "Si5–O6", "group": "OH", "length_ang": 1.644, "bond_order": 0.73, "charge": -0.92, "hydrogen_bonds_accepted": 0}, {"atoms": "Si5–O7", "group": "OH", "length_ang": 1.632, "bond_order": 0.77, "charge": -0.96, "hydrogen_bonds_accepted": 0}, {"atoms": "Si5–O8", "group": "OH", "length_ang": 1.631, "bond_order": 0.76, "charge": -0.95, "hydrogen_bonds_accepted": 0}, {"atoms": "Si5–O12", "group": "OH", "length_ang": 1.643, "bond_order": 0.73, "charge": -0.93, "hydrogen_bonds_accepted": 1}]}], "barrier": {"at_25_C_kJ_per_mol": {"ωB97M-V": 51.0, "PBE0-D3(BJ)": 54.8, "r²SCAN-D4": 49.8, "LC-ωPBE-D3(BJ)": 51.1, "ωB97M-V in C-PCM": 51.3}, "range_over_the_methods_kJ_per_mol": 5.0, "that_range_as_percent_of_ωB97M-V's_barrier": 10, "by_ωB97M-V_it_runs": "from the reactants' complex to saddle 1", "its_parts_by_ωB97M-V_kJ_per_mol": {"energy_in_a_vacuum": 69.9, "the_continuum": -18.3, "zero_point_energy": -5.2, "thermal_enthalpy": -3.4, "minus_T_times_entropy": 8.0}, "the_same_rise_by_the_structures'_B3LYP-D4_kJ_per_mol": 64.8}, "rates": [{"celsius": 25, "barrier_by_ωB97M-V_kJ_per_mol": 51.0, "log10_of_the_rate_per_second_with_1_mol_per_L_of_etchant": {"ωB97M-V": 3.9, "PBE0-D3(BJ)": 3.2, "r²SCAN-D4": 4.1, "LC-ωPBE-D3(BJ)": 3.8, "ωB97M-V in C-PCM": 3.8}, "log10_of_the_dilute_rate_constant_from_the_separate_reactants_by_ωB97M-V_L_per_mol_s": 7.5}, {"celsius": 80, "barrier_by_ωB97M-V_kJ_per_mol": 52.3, "log10_of_the_rate_per_second_with_1_mol_per_L_of_etchant": {"ωB97M-V": 5.1, "PBE0-D3(BJ)": 4.6, "r²SCAN-D4": 5.3, "LC-ωPBE-D3(BJ)": 5.1, "ωB97M-V in C-PCM": 5.1}}], "another_path": {"mechanism": "associative: the centre takes a new group, and the bond breaks afterwards", "points": ["the reactants' complex", {"point": "saddle 3", "what": "Between the two ends of its descents, Si5–O10 forms and H17 moves from O12 to O8.", "unstable_mode_per_cm": "164i", "that_mode_mostly_changes": ["Si5–O10"], "free_energy_at_25_C_kJ_per_mol": {"ωB97M-V": 35.0, "PBE0-D3(BJ)": 34.8, "r²SCAN-D4": 25.6, "LC-ωPBE-D3(BJ)": 41.4, "ωB97M-V in C-PCM": 27.4}, "energy_without_thermal_terms_by_ωB97M-V_kJ_per_mol": -43.6, "centre": "Si5", "centre's_charge": 1.88, "centre's_neighbours": [{"atoms": "Si5–O4", "group": "O(C), which leaves", "length_ang": 1.759, "bond_order": 0.53, "charge": -0.66, "hydrogen_bonds_accepted": 0}, {"atoms": "Si5–O6", "group": "OH", "length_ang": 1.647, "bond_order": 0.74, "charge": -0.94, "hydrogen_bonds_accepted": 0, "angle_from_the_leaving_atom": 100}, {"atoms": "Si5–O7", "group": "OH", "length_ang": 1.652, "bond_order": 0.73, "charge": -0.92, "hydrogen_bonds_accepted": 0, "angle_from_the_leaving_atom": 93}, {"atoms": "Si5–O8", "group": "OH", "length_ang": 1.612, "bond_order": 0.83, "charge": -0.97, "hydrogen_bonds_accepted": 0, "angle_from_the_leaving_atom": 97}, {"atoms": "Si5–O10", "group": "OH₂", "length_ang": 2.298, "bond_order": 0.21, "charge": -0.76, "hydrogen_bonds_accepted": 0, "angle_from_the_leaving_atom": 173}], "other_changing_bonds": [{"atoms": "O8–H17", "length_ang": 1.051, "bond_order": 0.6}, {"atoms": "O12–H17", "length_ang": 1.462, "bond_order": 0.24}]}, {"point": "intermediate 2", "what": "an adduct", "molecules": "SiC₂H₈O₆ + OH⁻ + 2 H₂O", "free_energy_at_25_C_kJ_per_mol": {"ωB97M-V": 32.5, "PBE0-D3(BJ)": 30.1, "r²SCAN-D4": 20.4, "LC-ωPBE-D3(BJ)": 36.2, "ωB97M-V in C-PCM": 25.6}, "energy_without_thermal_terms_by_ωB97M-V_kJ_per_mol": -53.4, "centre": "Si5", "centre's_charge": 1.86, "centre's_neighbours": [{"atoms": "Si5–O4", "group": "O(C), which leaves", "length_ang": 1.849, "bond_order": 0.46, "charge": -0.65, "hydrogen_bonds_accepted": 0}, {"atoms": "Si5–O6", "group": "OH", "length_ang": 1.656, "bond_order": 0.73, "charge": -0.95, "hydrogen_bonds_accepted": 0, "angle_from_the_leaving_atom": 95}, {"atoms": "Si5–O7", "group": "OH", "length_ang": 1.668, "bond_order": 0.7, "charge": -0.93, "hydrogen_bonds_accepted": 0, "angle_from_the_leaving_atom": 89}, {"atoms": "Si5–O8", "group": "OH", "length_ang": 1.641, "bond_order": 0.77, "charge": -0.97, "hydrogen_bonds_accepted": 0, "angle_from_the_leaving_atom": 90}, {"atoms": "Si5–O10", "group": "OH₂", "length_ang": 1.897, "bond_order": 0.4, "charge": -0.72, "hydrogen_bonds_accepted": 0, "angle_from_the_leaving_atom": 174}]}, {"point": "saddle 4", "what": "Between the two ends of its descents, Si5–O4 breaks, H20 moves from O10 to O9 and H25 moves from O9 to O12.", "unstable_mode_per_cm": "928i", "that_mode_mostly_changes": ["O12–H25", "O9–H25"], "free_energy_at_25_C_kJ_per_mol": {"ωB97M-V": 28.3, "PBE0-D3(BJ)": 23.3, "r²SCAN-D4": 11.2, "LC-ωPBE-D3(BJ)": 29.9, "ωB97M-V in C-PCM": 21.6}, "energy_without_thermal_terms_by_ωB97M-V_kJ_per_mol": -47.4, "note": "By ωB97M-V, with the thermal terms, it lies under a neighbouring minimum, and so is no barrier from that side.", "centre": "Si5", "centre's_charge": 1.86, "centre's_neighbours": [{"atoms": "Si5–O4", "group": "O(C), which leaves", "length_ang": 1.863, "bond_order": 0.45, "charge": -0.65, "hydrogen_bonds_accepted": 0}, {"atoms": "Si5–O6", "group": "OH", "length_ang": 1.669, "bond_order": 0.7, "charge": -0.93, "hydrogen_bonds_accepted": 0, "angle_from_the_leaving_atom": 88}, {"atoms": "Si5–O7", "group": "OH", "length_ang": 1.657, "bond_order": 0.73, "charge": -0.95, "hydrogen_bonds_accepted": 0, "angle_from_the_leaving_atom": 94}, {"atoms": "Si5–O8", "group": "OH", "length_ang": 1.652, "bond_order": 0.75, "charge": -0.95, "hydrogen_bonds_accepted": 0, "angle_from_the_leaving_atom": 89}, {"atoms": "Si5–O10", "group": "OH₂", "length_ang": 1.857, "bond_order": 0.43, "charge": -0.74, "hydrogen_bonds_accepted": 0, "angle_from_the_leaving_atom": 175}], "other_changing_bonds": [{"atoms": "O9–H20", "length_ang": 1.442, "bond_order": 0.25}, {"atoms": "O9–H25", "length_ang": 1.188, "bond_order": 0.45}, {"atoms": "O10–H20", "length_ang": 1.065, "bond_order": 0.59}, {"atoms": "O12–H25", "length_ang": 1.24, "bond_order": 0.41}]}, "the products' complex"], "barrier_at_25_C_kJ_per_mol": {"ωB97M-V": 56.0, "PBE0-D3(BJ)": 58.7, "r²SCAN-D4": 52.7, "LC-ωPBE-D3(BJ)": 56.3, "ωB97M-V in C-PCM": 54.6}}, "net_reaction": {"about": "That bond's reaction with the neutral reagent, between separate molecules in the continuum with no explicit water, each at 1 mol/L but for water, which is pure. Against eight measured equilibria, ωB97M-V's net reactions are 28 kJ/mol (109%) too favourable for the four in which HF replaces a borate's OH, and 6 (47%) off on average for the rest.", "smiles": "CC(=O)O[Si](O)(O)O + O >> CC(=O)O + O[Si](O)(O)O", "free_energy_at_25_C_kJ_per_mol": {"ωB97M-V": -23.3, "PBE0-D3(BJ)": -24.9, "r²SCAN-D4": -24.7, "LC-ωPBE-D3(BJ)": -24.1, "CCSD(T)": -22.6, "ωB97M-V in C-PCM": -23.3}, "energy_without_thermal_terms_by_ωB97M-V_kJ_per_mol": -10.1}, "other_saddles_or_held_points": {"about": "These are the structures' own B3LYP-D4 energies, with no thermal terms, above the reactants' complex. None is on the paths above.", "list": [{"between": ["the reactants' complex", "an adduct"], "is_a_saddle": true, "energy_kJ_per_mol": 69.6, "changing_bonds_ang": ["Si–O 2.23"]}, {"between": ["the reactants' complex", "the products' complex"], "is_a_saddle": true, "energy_kJ_per_mol": 72.1, "changing_bonds_ang": ["O–Si 2.30", "Si–O 1.84", "O–H 1.04", "O–H 1.50"]}]}, "starts_in_the_search": 8785, "series": ["Si(OH)₃ bound to a precursor's leftover group, in which what changes is the group that leaves", "Si(OH)₃–OC(O)CH₃ with each etchant"], "structures_ang": {"the separate cluster": ["C -2.534 -0.307 -0.201", "C -1.200 0.358 -0.082", "O -1.012 1.557 0.022", "O -0.172 -0.512 -0.095", "Si 1.450 -0.107 0.027", "O 1.809 0.582 -1.398", "O 2.284 -1.489 0.184", "O 1.727 0.811 1.341", "H -3.338 0.437 -0.191", "H -2.565 -0.892 -1.133", "H -2.659 -1.015 0.633", "H 2.705 0.912 -1.568", "H 2.269 -1.978 1.021", "H 1.236 1.642 1.439"], "the reactants' complex": ["C 0.458 -0.536 -3.428", "C -0.296 -0.237 -2.165", "O -1.411 -0.692 -1.920", "O 0.353 0.565 -1.338", "Si -0.072 1.054 0.263", "O -1.452 1.934 0.137", "O 1.076 2.175 0.585", "O -0.122 -0.211 1.206", "O 3.407 1.141 1.537", "O 2.101 -1.144 2.223", "O -3.493 0.100 -0.162", "O -2.420 -1.146 2.058", "H -0.131 -1.180 -4.091", "H 0.705 0.409 -3.937", "H 1.410 -1.027 -3.172", "H -2.282 1.404 0.058", "H 4.044 0.935 0.836", "H -2.902 -0.277 -0.844", "H 1.954 1.841 0.903", "H 1.218 -0.811 1.858", "H 1.971 -1.222 3.180", "H -3.256 -0.408 0.652", "H 3.041 0.263 1.824", "H -1.514 -0.822 1.754", "H -2.386 -2.110 1.981"], "saddle 1": ["C 4.335 -0.788 -0.862", "C 2.972 -0.509 -0.282", "O 2.793 -0.244 0.905", "O 2.006 -0.578 -1.172", "Si 0.281 -0.315 -0.960", "O 0.422 1.245 -0.457", "O 0.036 -0.605 -2.576", "O 0.040 -1.528 0.115", "O -2.352 -1.313 1.151", "O -1.854 -0.051 -0.928", "O -1.880 2.414 0.464", "O -2.638 0.863 2.546", "H 4.543 -0.065 -1.666", "H 4.340 -1.791 -1.317", "H 5.111 -0.723 -0.090", "H -0.372 1.719 -0.116", "H -0.856 -1.583 0.570", "H -2.158 1.943 1.296", "H -0.896 -0.547 -2.827", "H -2.212 -0.577 -0.080", "H -2.122 0.875 -0.785", "H -1.958 3.363 0.642", "H -3.031 -2.000 1.103", "H -2.562 -0.030 2.065", "H -1.985 0.825 3.261"], "intermediate 1": ["C 4.017 -0.622 -0.472", "C 2.706 0.015 -0.086", "O 2.555 1.256 -0.124", "O 1.776 -0.803 0.270", "Si -0.066 -0.533 0.892", "O 0.011 1.075 0.475", "O -0.446 -1.717 -0.240", "O 0.561 -1.020 2.368", "O -1.631 2.722 -0.951", "O -1.712 -0.376 1.411", "O -3.558 0.820 -0.234", "O -2.629 -1.239 -1.942", "H 4.767 0.137 -0.730", "H 3.854 -1.289 -1.333", "H 4.383 -1.244 0.359", "H 0.929 1.360 0.227", "H -0.106 -1.019 3.070", "H -1.852 -1.455 -1.382", "H 0.323 -2.056 -0.722", "H -2.138 -1.218 1.622", "H -2.935 0.408 0.414", "H -3.045 1.592 -0.559", "H -1.680 3.560 -0.467", "H -3.057 -0.505 -1.449", "H -1.026 2.151 -0.415"], "saddle 2": ["C 4.088 -0.588 -0.528", "C 2.730 -0.046 -0.139", "O 2.502 1.192 -0.212", "O 1.866 -0.893 0.266", "Si -0.200 -0.549 0.957", "O 0.010 1.017 0.497", "O -0.478 -1.728 -0.186", "O 0.498 -1.047 2.383", "O -1.606 2.747 -0.873", "O -1.816 -0.357 1.449", "O -3.582 0.845 -0.330", "O -2.582 -1.205 -2.008", "H 4.711 0.186 -0.994", "H 3.969 -1.440 -1.214", "H 4.592 -0.963 0.377", "H 0.947 1.238 0.212", "H -0.118 -1.041 3.131", "H -1.835 -1.442 -1.420", "H 0.331 -2.038 -0.621", "H -2.267 -1.173 1.710", "H -3.023 0.426 0.366", "H -3.036 1.617 -0.599", "H -1.670 3.559 -0.347", "H -3.020 -0.470 -1.524", "H -1.011 2.152 -0.354"], "the products' complex": ["C -1.601 -3.086 -0.690", "C -1.290 -1.610 -0.828", "O -0.207 -1.292 -1.419", "O -2.091 -0.764 -0.341", "Si 0.011 2.236 -0.710", "O -0.468 3.708 -1.262", "O 0.234 1.233 -1.979", "O 1.375 2.601 0.105", "O 2.254 0.576 1.631", "O 2.141 -1.634 -0.033", "O -0.274 0.695 2.800", "O -1.088 1.559 0.306", "H -1.444 -3.599 -1.650", "H -0.893 -3.522 0.035", "H -2.625 -3.254 -0.333", "H -1.220 3.735 -1.871", "H 0.064 0.257 -1.795", "H 1.770 1.870 0.658", "H 1.426 0.527 2.161", "H 2.861 -1.633 -0.682", "H 1.316 -1.558 -0.570", "H -0.350 1.409 3.450", "H -0.623 1.077 1.959", "H 2.234 -0.223 1.051", "H -1.510 0.690 0.009"], "saddle 3": ["C 4.310 -1.099 -0.274", "C 3.130 -0.196 -0.496", "O 3.243 1.020 -0.681", "O 1.973 -0.815 -0.480", "Si 0.323 -0.229 -0.643", "O 0.603 1.327 -1.108", "O -0.031 -1.335 -1.817", "O -0.137 -0.524 0.874", "O -3.616 -1.068 0.337", "O -1.822 0.452 -1.105", "O -2.288 2.520 0.654", "O -2.214 0.317 2.011", "H 5.247 -0.531 -0.291", "H 4.324 -1.873 -1.056", "H 4.197 -1.614 0.693", "H 1.561 1.540 -1.029", "H -1.006 -0.165 1.344", "H -2.258 1.741 1.306", "H -0.911 -1.251 -2.210", "H -2.490 -0.163 -0.713", "H -1.971 1.299 -0.616", "H -1.481 3.028 0.823", "H -3.363 -2.000 0.399", "H -2.187 0.223 2.973", "H -3.137 -0.606 1.105"], "intermediate 2": ["C 3.851 -1.178 -1.701", "C 2.694 -0.232 -1.519", "O 2.808 0.989 -1.719", "O 1.584 -0.796 -1.145", "Si -0.072 -0.109 -0.693", "O 0.196 1.377 -1.374", "O -0.794 -1.338 -1.560", "O 0.262 -0.335 0.897", "O -3.125 -1.105 1.273", "O -1.844 0.492 -0.379", "O -1.940 2.412 1.423", "O -1.505 0.248 2.720", "H 4.062 -1.678 -0.742", "H 4.745 -0.647 -2.049", "H 3.573 -1.962 -2.423", "H 1.150 1.506 -1.586", "H -0.417 -0.111 1.621", "H -1.740 1.652 2.079", "H -0.164 -1.973 -1.929", "H -2.418 -0.167 0.123", "H -1.881 1.328 0.183", "H -1.154 2.978 1.426", "H -4.042 -0.840 1.439", "H -1.270 0.119 3.649", "H -2.561 -0.632 1.986"], "saddle 4": ["C 3.897 -1.434 -1.359", "C 2.404 -1.568 -1.209", "O 1.840 -2.676 -1.236", "O 1.770 -0.445 -1.059", "Si -0.016 -0.050 -0.708", "O 0.105 1.229 -1.774", "O -0.569 -1.537 -1.185", "O 0.388 0.189 0.876", "O -2.920 -0.707 1.414", "O -1.792 0.447 -0.489", "O -2.075 2.797 0.789", "O -1.572 0.923 2.577", "H 4.120 -0.765 -2.204", "H 4.368 -2.411 -1.521", "H 4.310 -0.965 -0.452", "H 0.993 1.340 -2.143", "H -0.313 0.467 1.528", "H -1.317 3.392 0.690", "H 0.167 -2.187 -1.267", "H -2.330 -0.109 0.242", "H -1.901 1.393 -0.195", "H -1.874 2.241 1.598", "H -3.859 -0.476 1.456", "H -1.497 0.846 3.537", "H -2.327 0.066 2.095"]}, "run_times": ["search by a learned potential (OrbMol-v2) plus a model of solvation (25 atoms): 623 s on 32 vCPUs (AMD EPYC).", "convergence of saddles, with the descents to their ends, by B3LYP-D4 in C-PCM water, in PySCF, 7 runs (25 atoms): 465 to 1,416 s each on 8 vCPUs (AMD EPYC, Intel Xeon).", "relaxation of the lowest candidates by B3LYP-D4 in C-PCM water, in PySCF, 4 runs (25 atoms): 313 to 523 s each on 8 vCPUs (AMD EPYC, Intel Xeon).", "vibrations by B3LYP-D4 in C-PCM water, in PySCF, 9 runs (14 to 25 atoms): 160 to 854 s each on 16 vCPUs (AMD EPYC, Intel Xeon).", "def2-TZVPD single points in PySCF, in four functionals in SMD water, and in ωB97M-V also in C-PCM and a vacuum, 14 runs (3 to 25 atoms): 18 to 1,088 s each on 4 vCPUs (AMD EPYC, Intel Xeon).", "search by a learned potential (OrbMol-v2) plus a model of solvation, 2 runs (11 to 14 atoms): 91 to 298 s each on 16 vCPUs (AMD EPYC).", "relaxation of the lowest candidates by B3LYP-D4 in C-PCM water, in PySCF, 5 runs (3 to 14 atoms): 17 to 159 s each on 4 vCPUs (AMD EPYC).", "vibrations by B3LYP-D4 in C-PCM water, in PySCF, 4 runs (3 to 11 atoms): 7 to 101 s each on 4 vCPUs (AMD EPYC).", "search by a learned potential (OrbMol-v2) plus a model of solvation, 3 runs (3 to 9 atoms): 10 to 208 s each on 4 vCPUs (AMD EPYC)."]}